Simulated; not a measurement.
{"formula": "MnO", "space_group": "Fm-3m", "property": "the electronic and static permittivities, Born charges and optical vibrations at Γ", "method": {"name": "the dielectric response, starting from the crystal as relaxed in PBE0", "program": "our DFT code", "run_in": "PBE0", "as_run": ["Our DFT code calculated the response to a field and the vibrations at Γ by perturbation theory in PBE0, for the relaxed crystal, in its magnetic order and averaged over that order's domains."], "by_quantity": ["birefringence: PBE0, of the electrons alone, at long wavelengths; in size", "refractive index: PBE0, of the electrons alone, at long wavelengths"], "in_general": "Perturbation theory gives the electronic permittivity and, except in most magnets, the Born charges. Where it can't take the ground state's functional, another stands in. Harmonic vibrations give the ions' part. Against measurements, r²SCAN's electronic permittivity was typically 5% off (HSE06's 2%), at worst 31% high or 66% low, and the top frequency 3%. Across 120 crystals, r²SCAN's static permittivity was typically 4% off below 20, and 21% above. Our DFT code gives the electrons' response and force constants. A repeat uses VASP. Our own scripts take slopes where runs give only forces or Berry phases, impose symmetry and sum rules, find the modes, and apply Gonze and Lee's formulas."}, "structure": {"cell": {"a": 4.429}, "sites": [["Mn", "4a", 0, 0, 0], ["O", "4b", 0.5, 0.5, 0.5]], "relaxed_in": "PBE0", "starting_structure": "a measured one from the Crystallography Open Database"}, "values": {"electronic_permittivity": 4.56, "static_permittivity": 22.2, "refractive_index": 2.134, "birefringence": 0, "lowest_optical_vibration_at_Γ_in_cm⁻¹": 247, "highest_vibration_at_Γ_without_the_longitudinal_shift_in_cm⁻¹": 247, "highest_vibration_at_Γ_with_the_longitudinal_shift_in_cm⁻¹": 545}, "notes_on_the_results": {"notes": ["Our DFT code calculated the response to a field and the vibrations at Γ by perturbation theory in PBE0, for the relaxed crystal, in its magnetic order and averaged over that order's domains.", "Electronic permittivity ε∞, with the ions held: 4.56. Well below the gap and above the vibrations, the mean gives a refractive index of 2.134.", "Born charges in e, as means over directions: Mn +2.43, O −2.43.", "Static permittivity, with the ions free and the cell held: 22.2. The ions' part comes from the vibration at 247 cm⁻¹, whose kinetic energy is 77% O and 23% Mn.", "Optical vibrations at Γ, without the longitudinal shift, in cm⁻¹: 247* (×3). Those marked * are infrared-active. With the field that a long polar wave brings, the highest frequency in any direction is 545 cm⁻¹."]}, "run_times": {"this_calculation": ["Our DFT code, PBE0 DFPT Γ-point phonons with their ground state (4 atoms, 432 k-points, spin-polarised): 6.9 min on 16 vCPUs (AMD EPYC).", "Our DFT code, PBE0 single point (4 atoms, 108 k-points, spin-polarised): 7 s on 16 vCPUs (Intel Xeon).", "Our DFT code, PBE0 DFPT permittivity and Born charges with their ground state (4 atoms, 108 k-points, spin-polarised): 60 s on 16 vCPUs (Intel Xeon).", "Together these used 2.1 vCPU-hours."]}}